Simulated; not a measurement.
{"formula": "La3NiGa", "space_group": "C2/m", "property": "Bader charges", "method": {"name": "r²SCAN, with Bader's analysis of the density", "program": "our DFT code", "known_error": "In our tests on over 100 crystals, our DFT code's and VASP's mean charges of an element differed by 0.01 e in the median, and by about 0.3 e at most, in perchlorates, where our DFT code's match a calculation with all the electrons."}, "notes": ["Sites are numbered by element in the order of the structure's list, and are given only where an element's atoms differ by 0.05 e or more.", "A Bader charge is not an oxidation state: in a salt it's usually smaller, and in an alloy it also counts how the atoms share the space.", "Our own script averages the atoms' charges, and gives any maximum of the density on a bond between two like atoms of a non-metal or metalloid to those atoms.", "Electrons between the atoms, as in an electride, count as an atom's unless the density has a maximum there."], "values": {"mean_charges_e": {"La": 0.93, "Ni": -1.43, "Ga": -1.35}, "charges_of_unlike_sites_e": {"La1": 0.92, "La2": 0.88, "La3": 0.98}, "mean_basin_volumes_Å3": {"La": 26.0, "Ni": 24.5, "Ga": 28.6}}, "structure": {"cell": {"a": 8.996, "b": 6.893, "c": 9.389, "beta": 115.75}, "sites": [["La", "4i", 0.1109, 0, 0.3025], ["La", "4i", 0.2802, 0, 0.6725], ["La", "4i", 0.3232, 0, 0.0872], ["Ni", "4g", 0, 0.1899, 0], ["Ga", "4h", 0, 0.3174, 0.5]], "relaxed_in": "r²SCAN", "starting_structure": "a calculated one from the Alexandria database"}, "ground_state": {"method": "r²SCAN", "program": "our DFT code", "energy_above_hull_meV_per_atom": 28, "magnetic_order": "none"}, "run_times": {"this_property": ["Our DFT code, r²SCAN single point with Bader charges (10 atoms, 360 k-points): 23 s on 16 vCPUs (AMD EPYC)."]}}